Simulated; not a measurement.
{"formula": "BaCa2MgIn4", "space_group": "R-3m", "property": "orbital make-up of the electronic states", "method": {"name": "r²SCAN, with Löwdin's projections of the states", "program": "our DFT code", "known_error": "In our tests on 61 crystals, our DFT code and VASP agreed within 0.05 eV on a centre and 1 point on a share nine times in ten, but another choice of orbitals often changes a share by 10 to 60% of itself, and typically moves a centre by 0.1 eV, or by 0.3 for an early metal's d and 0.7 for a metal's p."}, "notes": ["Our DFT code projects the states on free atoms' orbitals, made orthogonal by Löwdin's method, and our own script averages over energy, so counts and shares are approximate.", "A shell's centre is the mean energy of the middle 80% of its filled states, over all its element's atoms, and its marks are the means around their 10% and 90% points. Its count includes its share of the bonds, so a formally empty shell has one too.", "Energies are from the Fermi level, and states are counted down to −17 eV. A shell may have gaps between its marks, so its centre is a mean and needn't be a level. Weight in a distant band can pull a mark far out, and the centre too.", "Densities of states are of both spins, and are converged to about 5%, except beside narrow peaks and in dips. Those at the Fermi level are averaged over about 0.1 eV, so beside a steep edge they take in its tail.", "The rest of the states lies in shells that aren't named, such as most elements' outer s, or in no orbital, as between the atoms. Most metals' empty p shells aren't projected on, so their neighbours' counts and shares take in part of that weight.", "The empty d shells of Ba and Ca are projected on for the shares, and not for the counts.", "The d shells of Ba and Ca are wide enough to take in part of the neighbours' states, so their weight at the Fermi level can be too high.", "These states are calculated without spin–orbit coupling, which would split Ba 5p and In 5p."], "values": {"filled_shells": {"Ba 5p": {"electrons_per_atom": 6.0, "centre_eV": -14.22, "lower_mark_eV": -14.4, "upper_mark_eV": -14.2}, "In 5s": {"electrons_per_atom": 1.5, "centre_eV": -5.33, "lower_mark_eV": -7.1, "upper_mark_eV": -2.3}, "In 5p": {"electrons_per_atom": 2.7, "centre_eV": -1.86, "lower_mark_eV": -5.2, "upper_mark_eV": -0.6}}, "states_at_the_fermi_level_per_eV_per_atom": 0.33, "mean_states_per_eV_per_atom_in_ranges_from_the_fermi_level": {"−1.5 to 0 eV": 0.55, "−0.3 to 0 eV": 0.23, "0 to 0.3 eV": 0.43, "0 to 1.5 eV": 0.57}, "shares_at_the_fermi_level_percent": {"In 5p": 39, "Ba 5d": 26, "Ca 3d": 16, "In 5s": 8, "the rest": 11}, "states_at_the_fermi_level_per_eV_per_atom_of_its_element": {"Ba 5d": 0.7, "Ca 3d": 0.22, "In 5s": 0.05, "In 5p": 0.26}}, "structure": {"cell": {"a": 5.269, "c": 31.369}, "sites": [["Ba", "3a", 0, 0, 0], ["Ca", "6c", 0, 0, 0.2258], ["Mg", "3b", 0, 0, 0.5], ["In", "6c", 0, 0, 0.1201], ["In", "6c", 0, 0, 0.4027]], "relaxed_in": "r²SCAN", "starting_structure": "a calculated one from the Alexandria database"}, "ground_state": {"method": "r²SCAN", "program": "our DFT code", "energy_above_hull_meV_per_atom": 103, "magnetic_order": "none"}, "notes_on_the_results": {"notes": ["Within 1.5 eV of the Fermi level the density of states, per eV and atom and averaged over about 0.1 eV, is highest (0.99) at −0.95 eV. It stays above half of that from −1.88 to −0.58 eV, which reaches beyond those 1.5 eV. Within 1.5 eV of the Fermi level it is lowest (0.21) at −0.20 eV."]}, "run_times": {"this_property": ["Our DFT code, r²SCAN single point with density of states, 2 runs (8 atoms, 8×8×8 k-mesh, 15×15×15 k-mesh for the density of states): 28 to 52 s each on 16 vCPUs (Intel Xeon).", "Of these, the runs added for the analysis of the shells (methods run: r²SCAN) used 7.5 vCPU-minutes.", "Of these, the runs added for the analysis of the Fermi level (methods run: r²SCAN) used 14 vCPU-minutes.", "A calculation may also rest on runs that weren't added for it."]}}